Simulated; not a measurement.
{"formula": "WMoTe2Se2", "space_group": "P-6m2", "property": "spin–orbit splittings at the band edges", "method": {"name": "r²SCAN with spin–orbit coupling", "program": "dft", "known_error": "In our tests on 11 semiconductors with no atom heavier than tellurium, r²SCAN's split-off energies were typically 5% under the measured ones (in Carrier and Wei, arXiv:cond-mat/0403409), while its gaps are usually too narrow, and its spin splittings have had only one test against measurement (Sakano et al., arXiv:1205.3005)."}, "notes": ["The bands, and so the gap, were made self-consistent with spin–orbit coupling, with no atom moved.", "The remaining notes are on the crystal's structure and ground state.", "The ground state's two gaps alone don't show whether spin–orbit coupling has inverted the bands.", "With spin–orbit coupling a gap in r²SCAN+rVV10 is usually too narrow, unless the bands are inverted, so it needn't be nearer the real one than the gap without."], "caution": "Some of these results are doubtful; see the notes after them.", "structure": {"cell": {"a": 3.419, "c": 13.643}, "sites": [["W", "1a", 0, 0, 0], ["Mo", "1d", "1/3", "2/3", 0.5], ["Te", "2h", "1/3", "2/3", 0.1354], ["Se", "2g", 0, 0, 0.3811]], "relaxed_in": "r²SCAN+rVV10", "starting_structure": "a calculated one from the Alexandria database"}, "values": {"r²SCAN_gap_without_the_coupling_eV": 0.38, "r²SCAN_gap_with_the_coupling_eV": 0.14, "valence_top_at": "K", "conduction_bottom_at": "K", "valence_spin_splitting_meV": 450, "conduction_spin_splitting_meV": 17}, "ground_state": {"method": "r²SCAN+rVV10", "program": "dft", "energy_above_hull_meV_per_atom": 71, "magnetic_order": "none"}, "notes_on_the_results": {"notes": ["In so narrow a gap the coupling may have inverted the bands, which this calculation doesn't check.", "Without the coupling, neither edge is a threefold level that lies clear of the other bands, so no split-off energy is given.", "Spins at the valence edge: the band's two branches lie 447 meV apart, with their spins along [0 0 1]. The edge is a valley away from the k-points at which time reversal makes them meet, so it has no linear coefficient.", "Spins at the conduction edge: the band's two branches lie 17 meV apart, with their spins along [0 0 1]. The edge is a valley away from the k-points at which time reversal makes them meet, so it has no linear coefficient.", "The remaining notes are on the crystal's structure and ground state.", "Another structure of this formula, one from the Materials Project in space group P-3m1, lies 37 meV per atom below the crystal.", "In r²SCAN+rVV10, a gap as narrow as this crystal's is often half the real one, or less."]}, "run_times": {"this_property": ["r²SCAN single point, 2 runs (6 atoms): 10 s (363 k-points) and 17 s (98 k-points) on 4 vCPUs (Intel Xeon).", "r²SCAN single point with band energies, 2 runs (6 atoms, 243 k-points): 10 s (bands at 9 k-points) and 22 s (bands at 97 k-points) on 4 vCPUs (Intel Xeon).", "r²SCAN+SOC single point with band energies (6 atoms, 128 k-points, with a search for the band edges over many further k-points): 18 s on 16 vCPUs (Intel Xeon).", "Together these used 8.7 vCPU-minutes."]}}